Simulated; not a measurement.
{"formula": "Rb2AuBr5", "space_group": "I4mm", "property": "band gap", "method": {"name": "HSE06, without phonons or spin–orbit coupling, but for the values that name the coupling", "program": "dft", "known_error": "In our one test on a compound with trivalent Cu, Ag or Au, the mixed-valent AgO, HSE06's gap was a few tenths of an eV narrower than the measured one, though it often overstates other metals' gaps between d levels."}, "notes": ["The change that spin–orbit coupling makes to the gap is from HSE06 made self-consistent with it.", "Coordinates of k are in the reciprocal axes of the conventional cell."], "structure": {"cell": {"a": 7.78, "c": 9.056}, "sites": [["Rb", "4b", 0, 0.5, 0], ["Au", "2a", 0, 0, 0.2343], ["Br", "2a", 0, 0, 0.894], ["Br", "8c", 0.2255, 0.2255, 0.2539]], "relaxed_in": "r²SCAN+rVV10", "starting_structure": "a calculated one from the Alexandria database"}, "values": {"band_gap_eV": 1.5, "gap_type": "indirect, but nearly direct", "valence_top_at": "zone-boundary point k = (0.5, 0.5, 0)", "conduction_bottom_at": "zone-boundary point k = (0.5, 0.5, 0.5)", "least_direct_gap_eV": 1.52, "least_direct_gap_at": "zone-boundary point k = (0.5, 0.5, 0)", "band_gap_with_spin_orbit_eV": 1.45, "gap_type_with_spin_orbit": "indirect", "least_direct_gap_with_spin_orbit_eV": 1.52}, "ground_state": {"method": "r²SCAN+rVV10", "program": "dft", "energy_above_hull_meV_per_atom": 28, "band_gap_eV": 1.06, "band_gap_with_spin_orbit_eV": 1.04, "magnetic_order": "none"}, "notes_on_the_results": {"notes": ["In hindsight, the test on AgO probably shows no error of HSE06's."]}, "run_times": {"this_property": ["HSE06 single point with band energies, 2 runs (8 atoms): 7 s (16 k-points, bands at 1 k-point) and 18 s (75 k-points, bands at 6 k-points) on 16 vCPUs (AMD EPYC).", "HSE06+SOC single point with band energies (8 atoms, 16 k-points, bands at 1 k-point): 42 s on 16 vCPUs (Intel Xeon).", "Together these used 18 vCPU-minutes."]}}